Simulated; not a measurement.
{"formula": "YSbO4", "space_group": "P-1", "property": "elastic stiffness", "method": {"name": "r²SCAN, from the stresses under strains of about 1% with the atoms relaxed, at 0 K", "program": "dft", "known_error": "In our tests of r²SCAN on semiconductors and insulators without moments, the bulk modulus was typically 6% from the measured one (167 crystals), and the shear modulus 4%, mostly too high (57)."}, "notes": ["The constants are the independent ones, in Voigt's notation, with x along a and y in the plane of a and b.", "The first three moduli are a polycrystal's, as Hill's means of Reuss's and Voigt's bounds, and they give the sound speeds and the Debye temperature. The hydrostatic bulk modulus is a single crystal's, in the limit of zero pressure. The minimum conductivity is Cahill's estimate of what vibrations alone would carry in the same solid fully disordered, at high temperature, and isn't the crystal's.", "An elastically stable crystal can still have unstable vibrations.", "The values leave out spin–orbit coupling.", "The remaining notes are on the crystal's structure and ground state.", "The gap in r²SCAN is typically 20 to 30% too narrow, by our tests."], "caution": "Some of these results are doubtful; see the notes after them.", "structure": {"cell": {"a": 5.35, "b": 7.482, "c": 7.589, "alpha": 81.04, "beta": 88.25, "gamma": 89.72}, "sites": [["Y", "2i", 0.2149, 0.3926, 0.3435], ["Y", "2i", 0.2655, 0.8885, 0.3651], ["Sb", "2i", 0.2379, 0.3047, 0.8364], ["Sb", "2i", 0.2749, 0.8072, 0.8364], ["O", "2i", 0.0078, 0.8807, 0.6703], ["O", "2i", 0.0382, 0.3261, 0.6152], ["O", "2i", 0.0876, 0.8082, 0.0641], ["O", "2i", 0.1304, 0.5605, 0.8316], ["O", "2i", 0.3862, 0.0596, 0.8284], ["O", "2i", 0.4028, 0.3044, 0.0668], ["O", "2i", 0.4722, 0.6225, 0.3153], ["O", "2i", 0.4901, 0.8241, 0.613]], "relaxed_in": "r²SCAN", "starting_structure": "a calculated one from the Materials Project"}, "values": {"bulk_modulus_GPa": 160, "shear_modulus_GPa": 67.5, "young_modulus_GPa": 177, "poisson_ratio": 0.32, "elastically_stable": true, "elastic_constants_GPa": {"C11": 317, "C12": 97.5, "C13": 111, "C22": 311, "C23": 85.5, "C33": 257, "C44": 67.1, "C55": 27.5, "C66": 101, "C14": -21.4, "C15": -14.1, "C16": -2.7, "C24": -14.9, "C25": -2.5, "C26": 1.6, "C34": -14.4, "C35": -1.0, "C36": -4.2, "C45": -5.5, "C46": -1.8, "C56": -13.9}, "density_g_per_cm3": 6.08, "hydrostatic_bulk_modulus_GPa": 156, "bulk_modulus_bounds_GPa": [156, 164], "shear_modulus_bounds_GPa": [56.4, 78.6], "universal_anisotropy_index": 2.0, "bulk_over_shear_modulus": 2.37, "young_moduli_along_x_y_z_GPa": [245, 268, 208], "linear_compressibilities_along_x_y_z_per_TPa": [1.84, 2.04, 2.52], "longitudinal_sound_speed_km_per_s": 6.41, "transverse_sound_speed_km_per_s": 3.33, "mean_sound_speed_km_per_s": 3.73, "debye_temperature_K": 478, "minimum_lattice_thermal_conductivity_W_per_m_K": 1.4}, "ground_state": {"method": "r²SCAN", "program": "dft", "energy_above_hull_meV_per_atom": 0, "magnetic_order": "none"}, "notes_on_the_results": {"notes": ["The crystal is so anisotropic that its polycrystal's shear modulus, and what follows from that, is only a rough guide."]}, "run_times": {"this_property": ["r²SCAN relaxation in a fixed cell for the elastic constants, 5 runs (24 atoms, 64 k-points): from 19 s (3 steps) to 32 s (5 steps) on 16 vCPUs, summing to 2.0 min.", "r²SCAN relaxation in a fixed cell for the elastic constants, 8 runs (24 atoms, 64 k-points): from 41 s (4 steps) to 1.9 min (5 steps) on 4 vCPUs, summing to 8.4 min.", "Together these used 67 vCPU-minutes."]}}